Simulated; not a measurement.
{"property": "adsorption energy", "adsorbate": "SiF4", "adsorbate_name": "silicon tetrafluoride", "adsorbate_formula": "F4Si", "surface": "TiN(111), with a full layer of O in the places of the next N, and H on one O in three", "series": ["Adsorption of the compounds SiX4 on TiN(111), with a full layer of O in the places of the next N, and H on one O in three, changing the ligands", "Adsorption of the compounds MF4 on TiN(111), with a full layer of O in the places of the next N, and H on one O in three, changing the central atom M", "Adsorption of SiF4 on the metals, nitrides and oxides that meet in selective deposition, changing the surface", "Adsorption of SiF4 on TiN(111), changing how the surface is ended"], "definition": "The energy of the slab with one adsorbate, less those of the relaxed clean slab and the free adsorbate, so that a negative one means binding. It has no zero-point, thermal or spin–orbit term.", "method": "Plane-wave PAW DFT, with a dipole correction and Gaussian smearing of 0.2 eV, extrapolated to none. r²SCAN+rVV10 relaxed the slabs at a cutoff of 570 eV with a shifted 2×2 mesh, and their energies are single points with a shifted 3×3 mesh. rev-vdW-DF2 and vdW-DF2 each relaxed the lowest structure and its references again, with no search of its own (so a looser form may be lower in it) and with the slab scaled to its own lattice, at 510 eV (570 for vdW-DF2). The free adsorbate is in a box, at Γ with 0.01 eV of smearing. The DFT code's cutoffs are the middle of a smooth edge, and its single points have its search for lower electronic states. The slab's runs have no spin.", "slab": "The slab was cut from the bulk crystal, with 7 atomic layers, of which 4 are Ti. The lowest 3 are held at the bulk's places. A held layer of O covers its back. Its cell has 48 Ti, 36 N, 24 O and 4 H, and one adsorbate on one side, which is 1.08 per nm².", "search": "The learned potential PET-MAD with D3 and another learned potential proposed poses from 208 starts and 48 further moves. DFT took a few steps in 10 trials, and went on to relax 4. The search was for the whole molecule, and didn't look for its reactions, whose products may lie much lower. Starts were put in contact, so a barrier may lie between the gas and a structure here.", "known_errors": "This sort of face wasn't checked against measurements. On others r²SCAN+rVV10 mostly bound small adsorbates too strongly, with mean errors of 23% for atoms, radicals and CO on bare metals, 31% for other molecules there and 41% on bare conducting compounds. Against the RPA on its own structures, on Cu, Ru, Mo and TiN, r²SCAN+rVV10 bound molecules more strongly by 0.42 eV on average (44%, in 38 cases), and atoms and radicals by 0.45 eV (12%, in 17). rev-vdW-DF2 did so by 21% and 13%. In 70 random cases, two searches that were at least as thorough as this one differed by over 0.05 eV in five (by up to 1.2 eV, or about 50%), and in a sixth only one of them found a minimum with the molecule whole. So a lower structure is missed in a few per cent or more. In 25 cases, 1.3 to 2 times the area moved the energy by 0.02 eV on average (1%), and 0.19 at most. On ten metallic faces two more held layers moved CO's and O's energies by 0.06 eV on average (2%), and by 0.13 at most.", "notes": ["The full, ordered layer is an idealised ending."], "adsorption_energy_eV": {"r²SCAN+rVV10": -0.57, "rev-vdW-DF2": -0.44, "vdW-DF2": -0.49}, "agreement": "The 3 functionals agree on the sign. They span 0.13 eV, or 23% of r²SCAN+rVV10's value.", "log10_of_the_desorption_rate_per_s": {"about": "Only an estimate, which takes the binding energy for the barrier. Its prefactor of 1e16 per second is assumed, and could be off by two or three powers of ten. Each 0.1 eV of error in the energy is about another, and r²SCAN+rVV10 mostly binds too strongly, so the true rate is probably higher, and may lie outside the range. A reaction may come first.", "150 °C": {"r²SCAN+rVV10": 9, "range_over_the_functionals": [9, 11]}, "300 °C": {"r²SCAN+rVV10": 11, "range_over_the_functionals": [11, 12]}}, "in_r²SCAN+rVV10": {"geometry": {"about": "A bond here is a distance within 0.4 Å of the sum of two covalent radii, or 0.3 Å with H.", "binding": "No atom of it is within bonding distance of the surface. It accepts 3 hydrogen bonds.", "hydrogen_bonds_ang": [{"surface O–H···F": 2.02}, {"surface O–H···F": 2.03}, {"surface O–H···F": 2.03}], "height_of_its_lowest_F_over_the_outermost_O_ang": 2.44, "its_most_changed_bonds_free_and_adsorbed_ang": {"Si–F": [[1.559, 1.564], [1.559, 1.562], [1.559, 1.562], [1.559, 1.562]]}, "largest_move_in_the_slab_but_for_H_ang": {"O": 0.03}, "shortest_distance_to_its_periodic_images_ang": 7.75}, "parts_of_the_energy_eV": {"straining_the_slab": 0.02, "straining_the_adsorbate": 0.06, "joining_the_two_in_those_shapes": -0.65}, "rVV10's_term_within_the_whole_eV": -0.23, "bader_charges_e": {"net_on_the_adsorbate's_atoms": -0.02, "at_its_closest_bonds_before_and_after": {"surface H (which had bonds to 1 O)": [0.61, 0.63], "adsorbate F (which had bonds to 1 Si)": [-0.85, -0.86]}}, "dipole_of_the_free_adsorbate_debye": 0.0, "work_function_clean_and_covered_eV": [3.53, 3.75], "vibrations": {"about": "Harmonic and unscaled. The slab is fixed. Modes against the surface are rough, and those under 100 cm⁻¹ aren't listed.", "free_per_cm": [1028, 1026, 1025, 790, 381, 380, 380, 260, 259], "adsorbed_per_cm": [1015, 1015, 991, 783, 385, 385, 352, 260, 260], "change_of_zero_point_energy_on_adsorption_eV": 0.02}, "other_relaxed_structures": [{"binding": "Its Si is bonded to 1 O of the surface. It accepts 3 hydrogen bonds.", "closest_bonds": ["adsorbate Si (which had bonds to 4 F) to surface O (which had bonds to 3 Ti), 1.73 Å"], "energy_from_the_same_zero_eV": -0.54}, {"binding": "Its Si is bonded to 1 O of the surface. It accepts 3 hydrogen bonds.", "closest_bonds": ["adsorbate Si (which had bonds to 4 F) to surface O (which had bonds to 3 Ti), 1.97 Å"], "energy_from_the_same_zero_eV": -0.51}], "structure": {"about": "In Å, from the slab's nearest atom, with z along the outward normal.", "cell_ang": [[10.347, 0.0, 0.0], [-5.174, 8.961, 0.0], [0.0, 0.0, 27.0]], "adsorbate": ["Si 0.00 -2.94 1.86", "F -1.30 -3.68 1.42", "F 1.30 -3.70 1.42", "F 0.01 -1.44 1.42", "F 0.00 -2.94 3.42"], "nearest_atoms_of_the_slab": ["H 0.00 0.00 0.00", "H 2.55 -4.42 0.00", "H -2.56 -4.42 0.00", "O -2.59 -4.44 -0.96", "O 0.00 0.05 -0.96", "O 2.59 -4.44 -0.96", "O 0.00 -2.94 -1.03", "O -2.58 -1.45 -1.05", "O 0.00 -5.92 -1.05", "O 2.58 -1.45 -1.05", "Ti -1.68 -2.87 -2.08", "Ti 0.79 -4.43 -2.09", "Ti 0.90 -1.51 -2.08"]}}, "as_the_other_functionals_relaxed_it": {"rev-vdW-DF2": {"lattice_longer_by_percent": 0.1, "distance_from_its_Si_to_O_ang": 3.02}, "vdW-DF2": {"lattice_longer_by_percent": 2.5, "distance_from_its_Si_to_O_ang": 3.07}}, "orbital_levels_from_the_vacuum_eV": {"about": "An empty level within 1.2 eV of the vacuum is left out.", "r²SCAN+rVV10": {"free_adsorbate": {"highest_filled": -11.15}}}, "runs_below": "They are those on the slab with its adsorbate, and any that ran out of memory. The references' had like inputs, and are left out with their warnings. The first steps were stopped after six on purpose, which the DFT code can call a failure.", "run_times": ["relaxations with a learned potential, and not DFT (117 atoms): 24 s on one shared H100.", "search for poses with the learned potential PET-MAD-S 1.6.0 and D3 (117 atoms): 1,200 s on 16 vCPUs (AMD EPYC).", "r²SCAN+rVV10 first steps from several poses in the DFT code, 3 runs (117 atoms): 570 to 669 s each on 8 vCPUs (AMD EPYC, Intel Xeon).", "r²SCAN+rVV10 relaxation (117 atoms): 320 s on 8 vCPUs (Intel Xeon).", "r²SCAN+rVV10 forces at displaced structures, for vibrations, in the DFT code (117 atoms): 4,300 s on 8 vCPUs (Intel Xeon).", "run in the DFT code that needed more memory: 612 s on 8 vCPUs (Intel Xeon).", "r²SCAN+rVV10 single point (117 atoms): 238 s on 16 vCPUs (AMD EPYC).", "r²SCAN+rVV10 single point, 2 runs (117 atoms): 340 to 398 s each on 8 vCPUs (AMD EPYC).", "rev-vdW-DF2 relaxation (117 atoms): 216 s on 8 vCPUs (Intel Xeon).", "rev-vdW-DF2 single point (117 atoms): 111 s on 8 vCPUs (Intel Xeon).", "vdW-DF2 relaxation (117 atoms): 153 s on 8 vCPUs (AMD EPYC).", "vdW-DF2 single point (117 atoms): 153 s on 8 vCPUs (Intel Xeon)."]}